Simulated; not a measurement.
{"formula": "Sr2GeSe4", "space_group": "Ama2", "property": "point defect", "of": {"defect": "Al on Ge's site"}, "method": {"name": "r²SCAN+rVV10 supercell at one k-point, searched from several starting structures in PBEsol, corrected for its size, and set against HSE06's band edges", "program": "VASP 6.6.1, with our DFT code for the band edges and the permittivity, and pydefect 0.10.1 for the correction", "known_error": "Twenty-four acceptors' levels were 0.26 eV from measured ones on average, and mostly too deep, and localised holes were up to 0.8 eV too deep; formation energies were 0.5 eV off for Schottky and Frenkel pairs, nearly all in halides, and a like calculation of neutral oxygen vacancies was 0.8 eV off."}, "notes": ["Charges from +1 to −1 were calculated, in a supercell of 56 atoms whose images lie 12.7 Å apart. There, at one mean-value k-point, away from Γ, VASP relaxed nine defect structures with PBEsol, and then, with r²SCAN+rVV10, the best at each charge that the defect held. A relaxation stops, often at its first step in the second functional, once it is predicted to gain under 4 meV more in the first or 8 meV in the second, and that gain is counted. One that runs out of steps may have up to 50 meV left. The size correction (after Kumagai and Oba) uses a static permittivity of 10.8 to 11.2 by axis.", "This Al has no valence electron left to give once the defect's charge is −1, so at +1 the further holes are on the host's atoms. Only the nearest neighbours are listed, so longer bonds may be left out. HSE06 often makes so wide a gap too narrow, by a few tenths of an eV or, in the widest, by over 2 eV, so levels may lie further from one edge or both than is given, and one just inside the true gap may be missed. The edges' error also passes into the formation energies of charged states, and of those with a shallow or localised carrier.", "The remaining notes are on the crystal's structure and ground state.", "The gap in r²SCAN+rVV10 is typically 20 to 30% too narrow, by our tests."], "caution": "Some of these results are doubtful; see the notes after them.", "values": {"host_band_gap_eV": 2.7, "stable_charges": [1, 0, -1], "transition_levels": [{"charges": "+1/0", "above_valence_band_eV": null, "below_conduction_band_eV": null}, {"charges": "0/-1", "above_valence_band_eV": 0.68, "below_conduction_band_eV": 2.02, "kind": "hole localised at the defect"}], "formation_energy_with_fermi_level_at_valence_band_top_eV": {"+1": 1.1, "0": 1.16, "-1": 1.83}, "formation_energy_with_fermi_level_in_mid_gap_eV": 0.48, "growth_for_these_energies": {"favours_the_defect": "most", "chemical_potentials_from_elements_at_0_K_eV": {"Al": -2.58, "Ge": -0.81}, "in_equilibrium_with": ["solid SrSe from the Materials Project", "solid Sr₂GeSe₅ (structure by analogy)", "solid SrAl₂Se₄ from the Materials Project"]}, "unpaired_electrons": {"+1": 0, "0": 1, "-1": 0}, "capture_of_a_carrier": {"charge_before": 0, "captures": "electron", "zero_phonon_line_eV": 2.02, "relaxation_energy_eV": 0.74, "mean_phonon_energy_meV": 19, "huang_rhys_factor": 38.1, "classical_barrier_to_nonradiative_capture_eV": 0.56, "emission_peak_if_radiative_eV": 1.29, "emission_width_at_300_K_eV": 0.47}}, "structure": {"cell": {"a": 10.277, "b": 10.537, "c": 7.426}, "sites": [["Sr", "4a", 0, 0, 0], ["Sr", "4b", 0.25, 0.1921, 0.4456], ["Ge", "4b", 0.25, 0.2749, 0.9635], ["Se", "4b", 0.25, 0.0763, 0.8119], ["Se", "4b", 0.25, 0.4312, 0.7342], ["Se", "8c", 0.0605, 0.2828, 0.1435]], "relaxed_in": "r²SCAN+rVV10", "starting_structure": "a measured one from the Crystallography Open Database"}, "ground_state": {"method": "r²SCAN+rVV10", "program": "our DFT code", "energy_above_hull_meV_per_atom": 0, "magnetic_order": "none"}, "notes_on_the_results": {"notes": ["Aligned by the mean electrostatic potential, HSE06's valence-band top lies 0.32 eV below r²SCAN+rVV10's, and its conduction-band bottom 0.25 eV above r²SCAN+rVV10's, whose gap is 2.12 eV with the supercell's settings. Unless it is said below, a deep level stays put while those edges move, so its depth changes by that edge's shift.", "The level (+1/0) isn't settled, since if the localised hole comes out too deep, it comes out too near the valence band. The crossing (+1/−1) doesn't depend on that, and lies 0.37 eV above the valence-band top. At the level (0/−1) the hole is localised on a pair of Se that were 3.87 Å apart. Its energy is taken from the orbital that it empties, in the distorted cell with that orbital filled, since r²SCAN would spread it out, and moves with the valence-band top from r²SCAN to HSE06.", "At a charge of −1, it has 4 Se at 2.37 to 2.40 Å, where Ge had 4 Se at 2.37 Å. At a charge of +1, it has 4 Se at 2.29 to 2.41 Å, where Ge had 4 Se at 2.37 Å, and lies 0.4 Å off the site, and 2 Se atoms have moved 0.8 Å off their sites, and two Se have formed a bond of 2.50 Å. At a charge of 0 the defect has the localised hole. It is shared by two Se, which close from 3.87 to 3.45 Å and hold 46% and 31% of its orbital.", "At a charge of 0 the defect can capture an electron from the conduction-band bottom, which frees 2.02 eV. The atoms then move, by 7.3 amu^½ Å in mass-weighted distance, and give 0.74 eV to phonons, so the emission peaks at 1.29 eV. Of that relaxation, 0.16 eV is the correction for the cell's size, mostly for the ions' polarisation beyond it. The motion and its forces are only those within the cell. By the forces that set off that motion, the phonons' mean energy is 19 meV, and so the Huang–Rhys factor is 38. That makes the band 0.28 eV wide at half its height in the cold, and 0.47 eV at 300 K. The two states' parabolas cross 0.56 eV up, which is the classical barrier to capture without light. Any error in HSE06's gap passes into these energies. Stiff modes rule the phonons' mean energy, so the Huang–Rhys factor is a lower bound. In our tests in GaN, this method's emission peaks were 0.15 to 0.9 eV too low.", "These numbers aren't settled, and are only for information. Counted from the valence-band top, the runs put the level (+1/0) at 0.06 eV.", "With the Fermi level less than 0.87 eV below the conduction-band bottom its energy is below zero, so it would form until it had pushed the Fermi level back."]}, "run_times": {"this_property": ["Our DFT code, r²SCAN single point, 2 runs (14 atoms): 21 s (32 k-points) and 46 s (96 k-points) on 4 vCPUs (Intel Xeon Platinum 8488C).", "Our DFT code, r²SCAN single point with band energies (14 atoms, 32 k-points, bands at 54 k-points): 19 s on 16 vCPUs (AMD EPYC).", "Our DFT code, r²SCAN single point with band energies, 2 runs (14 atoms): 19 s (32 k-points, bands at 8 k-points) and 31 s (63 k-points, bands at 4 k-points) on 4 vCPUs (AMD EPYC).", "Our DFT code, HSE06 single point with band energies (14 atoms, 32 k-points, bands at 1 k-point): 2.8 min on 16 vCPUs (AMD EPYC).", "Our DFT code, r²SCAN DFPT Γ-point phonons, permittivity and Born charges with their ground state (14 atoms, 48 k-points, further k-points of its own for the field's response): 1.7 min on 16 vCPUs (AMD EPYC).", "pydefect, finite-size charge corrections, 15 runs: 2 s each on 4 vCPUs, summing to 30 s.", "Its runs, timed or not, include those on the perfect crystal, and any on an element, but not those behind its hull of competing phases."]}}